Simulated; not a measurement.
{"formula": "AgAuTe4", "space_group": "P2/c", "property": "the optical frequencies, with the atoms that move in each", "method": {"name": "lattice dynamics at Γ, starting from the crystal as relaxed in r²SCAN+D3", "program": "our DFT code", "run_in": "r²SCAN+D3", "as_run": ["Our DFT code calculated the vibrations at Γ by perturbation theory in r²SCAN+D3, for the relaxed crystal."], "in_general": "The harmonic frequencies at the zone centre of the primitive cell are calculated in the ground state's own method and magnetic order, for a metal or an insulator. They leave out the longitudinal shift, anharmonicity and the rest of the zone, so they can't show that a crystal is stable. Against 15 or more crystals' measurements, r²SCAN's and HSE06's highest frequency was typically 2 or 3% off, more if soft. Our DFT code gives the force constants, or VASP the forces on displaced atoms, from which our own scripts take them. The scripts impose the crystal's symmetry and the acoustic sum rule, and find the modes."}, "notes": ["Our DFT code calculated the vibrations at Γ by perturbation theory in r²SCAN+D3, for the relaxed crystal."], "values": {"lowest_optical_vibration_at_Γ_in_cm⁻¹": 47, "highest_vibration_at_Γ_without_the_longitudinal_shift_in_cm⁻¹": 173}, "structure": {"cell": {"a": 8.932, "b": 4.512, "c": 10.193, "beta": 124.05}, "sites": [["Ag", "2e", 0, 0.0211, 0.25], ["Au", "2b", 0.5, 0.5, 0], ["Te", "4g", 0.2038, 0.4686, 0.2046], ["Te", "4g", 0.3068, 0.1005, 0.0452]], "relaxed_in": "r²SCAN+D3", "starting_structure": "a measured one from the Crystallography Open Database"}, "notes_on_the_results": {"notes": ["Optical vibrations at Γ in cm⁻¹, each with the element that has the largest share of its kinetic energy: 47 (89% Te), 47 (77% Ag), 48 (50% Te), 51 (50% Te), 52 (76% Ag), 55 (52% Ag), 56 (36% Ag), 60 (99% Te), 61 (72% Te), 64 (49% Te), 66 (63% Au), 74 (45% Te), 74 (64% Te), 90 (79% Te), 92 (83% Te), 99 (66% Te), 101 (78% Te), 102 (98% Te), 114 (95% Te), 121 (97% Te), 123 (98% Te), 130 (100% Te), 133 (97% Te), 145 (59% Te), 146 (94% Te), 153 (94% Te), 153 (70% Te), 155 (51% Te), 158 (100% Te), 161 (59% Te), 166 (57% Te), 172 (53% Au), 173 (52% Au).", "Each element's frequency in cm⁻¹, if one of its atoms moved in every primitive cell, all in step, with the other atoms held, as a root mean square over sites and directions: Ag 88, Au 109 and Te 112. The root mean square of all the frequencies at Γ, with the three acoustic ones as zero, is 108 cm⁻¹."]}, "run_times": {"this_calculation": ["Our DFT code, r²SCAN+D3 DFPT Γ-point phonons with their ground state (12 atoms, 270 k-points): 34 min on 16 vCPUs (AMD EPYC)."]}}